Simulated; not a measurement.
{"formula": "Sr4Bi2O", "space_group": "I4mm", "property": "refractive index and optical absorption", "method": {"name": "r²SCAN with spin–orbit coupling, by independent particles, with the shift that would give HSE06's gap without the coupling, and without excitons, local fields or phonons", "program": "dft", "known_error": "In our tests it missed 15 measured gaps of compounds of Tl, Pb or Bi by 0.4 eV on average, mostly too low, and eight refractive indices were 4% too high."}, "notes": ["Each transition is smeared by 0.1 eV, which limits how well an onset is placed.", "The remaining notes are on the crystal's structure and ground state.", "Without spin–orbit coupling, the gap in r²SCAN+rVV10 of a compound of Pb, Bi or Po can be far wider than the real one, as it is in PbTe and Bi₂Te₃.", "With spin–orbit coupling a gap in r²SCAN+rVV10 is usually too narrow, so it needn't be nearer the real one than the gap without."], "caution": "Some of these results are doubtful; see the notes after them.", "values": {"refractive_index_at_long_wavelengths": 2.91, "electronic_permittivity": 8.45, "refractive_index_at_589_nm": 3.33, "refractive_index_at_589_nm_by_polarisation": {"across c": 3.25, "along c": 3.49}, "birefringence_at_long_wavelengths": 0.124, "birefringence_at_589_nm": 0.241, "abbe_number": null, "onset_of_direct_absorption_at_1_per_μm_eV": 1.14, "onset_above_band_gap_eV": 0.21, "onset_of_direct_absorption_at_10_per_μm_eV": 1.83, "direct_absorption_at_589_nm_per_μm": 15, "efficiency_of_an_ideal_solar_cell_0.5_μm_thick_by_direct_absorption_percent": 24.5}, "structure": {"cell": {"a": 4.995, "c": 17.521}, "sites": [["Sr", "2a", 0, 0, 0], ["Sr", "2a", 0, 0, 0.3353], ["Sr", "4b", 0, 0.5, 0.1631], ["Bi", "2a", 0, 0, 0.5253], ["Bi", "2a", 0, 0, 0.8028], ["O", "2a", 0, 0, 0.1549]], "relaxed_in": "r²SCAN+rVV10", "starting_structure": "a calculated one from the Materials Project"}, "ground_state": {"method": "r²SCAN+rVV10", "program": "dft", "energy_above_hull_meV_per_atom": 0, "magnetic_order": "none"}, "notes_on_the_results": {"notes": ["Every transition is moved up by 0.20 eV, which without the coupling would make the least direct gap 1.60 eV, as in HSE06. The coupling narrows r²SCAN's least direct gap by 0.50 eV, to 0.90 eV, which the shift makes 1.10 eV. It narrows r²SCAN's band gap by 0.50 eV, and the same change turns the 1.43 eV in HSE06 into 0.93 eV.", "Some polarisation reaches 1 per μm at 1.11 eV, and at 1.58 eV all of them do, a spread of 0.47 eV. By axis, it is first reached at 1.11 eV across c and 1.58 eV along c.", "Up to 8 eV, the mean ε₂, smoothed, has peaks of 9.9 at 3.0 eV and 9.4 at 3.8 eV.", "Light of 589 nm lies above the direct gap, so the index there is the real part of a complex one, which we haven't tested and which can change fast with the wavelength. The mean index rises by 0.0524 from 656 to 486 nm, for an Abbe number of 44.4, which doesn't count, since the crystal absorbs at or near those wavelengths.", "Sunlight (AM1.5G) offers 51.7 mA/cm² above the band gap of 0.93 eV, of which a film 500 nm thick on a mirror, with no reflection at its front, absorbs 41.7 by direct transitions. With only the radiative loss of a perfect absorber with that gap, a film's efficiency would be 24.5%.", "Without the coupling, by the same functional and shift, absorption would reach 1 per μm at 1.60 eV, which is 0.17 eV above its band gap of 1.43 eV; the spread between polarisations would be 0.45 eV; at 589 nm the absorption would be 11 per μm and the index 3.45; a film's efficiency would be 25.9%."]}, "run_times": {"this_property": ["r²SCAN single point, 2 runs (7 atoms): 8 s (75 k-points) and 10 s (243 k-points) on 4 vCPUs.", "r²SCAN single point with band energies, 4 runs (7 atoms, 75 k-points): from 7 s (bands at 4 k-points) to 18 s (bands at 50 k-points) on 4 vCPUs, summing to 46 s.", "HSE06 single point (7 atoms, 64 k-points): 9 s on 16 vCPUs (AMD EPYC).", "r²SCAN+SOC single point with band energies (7 atoms, 75 k-points, with a search for the band edges over many further k-points): 11 s on 16 vCPUs (AMD EPYC).", "r²SCAN+SOC single point with independent-particle optics (7 atoms, 147 k-points, 9,408-point k-mesh for the optics, 118 empty bands): 15 min on 32 vCPUs (AMD EPYC).", "r²SCAN single point with independent-particle optics (7 atoms, 147 k-points, 9,408-point k-mesh for the optics, 59 empty bands): 3.0 min on 16 vCPUs (AMD EPYC).", "r²SCAN single point with independent-particle optics (7 atoms, 72 k-points, 59 empty bands): 44 s on 4 vCPUs (AMD EPYC).", "Together these used 8.8 vCPU-hours."]}}